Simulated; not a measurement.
{"formula": "AgIn2PSe2", "space_group": "I-4m2", "property": "Raman spectrum", "method": {"name": "harmonic modes at Γ, from force constants by displacements in r²SCAN+rVV10, and Born charges and Raman tensors by perturbation theory in r²SCAN, with Placzek's formula for a powder's areas at 532 nm and 300 K, off resonance", "program": "The DFT code, with our own scripts for the modes, their symmetries and their areas", "known_error": "In our tests on 40 insulators, half of 110 measured Raman lines were met within 1.4%, and nine in ten within 7%."}, "notes": ["Strongest means of largest area. Widths aren't calculated, and a narrow line may stand taller.", "Stability away from Γ wasn't calculated.", "The remaining notes are on the crystal's structure and ground state.", "r²SCAN+rVV10 puts Cu's and Ag's filled d levels too high, so such a compound's gap is typically 0.6 to 1.1 eV too narrow, and can close."], "caution": "Some of these results are doubtful; see the notes after them.", "values": {"lines_allowed_by_symmetry": 10, "strongest_line_cm-1": null, "strongest_line_percent_of_area": null, "strongest_line_efficiency_1e-9_per_cm_per_sr": null, "total_efficiency_1e-9_per_cm_per_sr": null, "lines": [{"frequency_cm-1": 27, "symmetry": "E", "area_percent_of_strongest": null, "kinetic_energy_and_motion": "Ag 50%, In 24%, Se 23%"}, {"frequency_cm-1": 56, "symmetry": "E", "area_percent_of_strongest": null, "kinetic_energy_and_motion": "In 78%"}, {"frequency_cm-1": 109, "symmetry": "B2", "area_percent_of_strongest": null, "kinetic_energy_and_motion": "Ag 76%, In 18%"}, {"frequency_cm-1": 119, "symmetry": "A1", "area_percent_of_strongest": null, "kinetic_energy_and_motion": "In 52%, Se 48%"}, {"frequency_cm-1": 145, "symmetry": "E", "area_percent_of_strongest": null, "kinetic_energy_and_motion": "Se 69%, Ag 30%"}, {"frequency_cm-1": 190, "symmetry": "B2", "area_percent_of_strongest": null, "kinetic_energy_and_motion": "Se 68%, In 26%; stretches In–Se"}, {"frequency_cm-1": 196, "symmetry": "E", "area_percent_of_strongest": null, "kinetic_energy_and_motion": "Se 63%, In 36%; stretches In–Se"}, {"frequency_cm-1": 220, "symmetry": "A1", "area_percent_of_strongest": null, "kinetic_energy_and_motion": "Se 52%, In 48%; stretches In–Se"}, {"frequency_cm-1": 313, "symmetry": "E", "area_percent_of_strongest": null, "kinetic_energy_and_motion": "P 84%, In 16%; stretches In–P"}, {"frequency_cm-1": 317, "symmetry": "B2", "area_percent_of_strongest": null, "kinetic_energy_and_motion": "P 88%; stretches In–P"}], "optical_modes_by_where_symmetry_allows_them": {"Raman": "2A1", "Raman and infrared": "3B2 + 5E"}, "mean_electronic_permittivity": 9.07}, "structure": {"cell": {"a": 4.18, "c": 18.456}, "sites": [["Ag", "2a", 0, 0, 0], ["In", "4e", 0, 0, 0.3289], ["P", "2c", 0, 0.5, 0.25], ["Se", "4f", 0, 0.5, 0.5865]], "relaxed_in": "r²SCAN+rVV10", "starting_structure": "a calculated one, made by putting other elements into a structure from the Materials Project or the Crystallography Open Database and relaxing it with the learned potential PET-OMat"}, "ground_state": {"method": "r²SCAN+rVV10", "program": "dft", "energy_above_hull_meV_per_atom": 16, "magnetic_order": "none"}, "notes_on_the_results": {"notes": ["In r²SCAN+rVV10 the least direct gap is only 0.33 eV, which is too small for us to rely on a response of third order. So the lines' areas are unsettled, and nothing that rests on them counts as a value.", "Its lines under 50 cm⁻¹ aren't counted among the strongest, in the shares or in the efficiencies. They lie close to the laser's own line, and their areas go nearly as the inverse square of an unsure frequency. As calculated, and in percent of the strongest line above 50 cm⁻¹, the area is 27 at 27 cm⁻¹.", "By the unsettled areas, the line of largest area above 50 cm⁻¹, at 119 cm⁻¹ and of symmetry A1, has an efficiency of 18347 × 10⁻⁹ per cm and steradian, and 51% of the area of all the transverse lines above 50 cm⁻¹. Together, they have 36149 in the same unit.", "With a least direct gap of only 0.33 eV in r²SCAN+rVV10, the Raman strengths are rough, and in our test a gap of 1.2 eV gave ZnO the wrong strongest line. They grow fast as a gap narrows, so any error in the gap shows in them, and a laser of 2.33 eV that is near the real gap, or above it, gives other strengths, by resonance.", "Polar modes are given at their transverse frequencies, with only the Raman area that is scattered within about 15 cm⁻¹ of those. Their longitudinal and oblique waves scatter at other frequencies, up to 329 cm⁻¹, and are left out of the lines, the total and the shares."]}, "run_times": {"this_property": ["r²SCAN+rVV10 finite-difference Γ-point phonons with their ground state (6 atoms, 243 k-points): 40 s on 16 vCPUs (AMD EPYC).", "r²SCAN DFPT permittivity and Born charges with their ground state (6 atoms, 243 k-points, 243-point k-mesh for the density and further k-points of its own for the field's response): 28 s on 16 vCPUs (AMD EPYC).", "r²SCAN DFPT Raman tensors and χ⁽²⁾ with their ground state (6 atoms, 64 k-points, 512-point k-mesh for the density and further k-points of its own for the field's response): 7.1 min on 16 vCPUs (AMD EPYC).", "Together these used 2.2 vCPU-hours."]}}